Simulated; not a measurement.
{"formula": "Eu3Co2H12", "space_group": "P-3m1", "property": "band gap", "method": {"name": "HSE06, without phonons or spin–orbit coupling", "program": "our DFT code", "known_error": "In our tests on three rock-salt chalcogenides of divalent europium, HSE06's gap was 1 to 1.5 eV narrower than the measured one, and we have no test on its other compounds."}, "notes": ["The least direct gap is taken within one spin.", "With divalent europium this gap depends on the code: VASP's is usually about 0.3 eV narrower than our DFT code's.", "If this gap lies between the filled and the empty d levels of Co, HSE06 may overstate it, since in pyrite it sets such levels over 1 eV farther apart than GW does (Zhang and Jiang, 2021, Front. Chem. 9, 747972).", "HSE06 with spin–orbit coupling isn't set up here for magnets.", "The remaining notes are on the crystal's structure and ground state.", "r²SCAN can make the volume of a compound of divalent Eu 5% too small.", "r²SCAN can choose the wrong magnetic order in a metal."], "caution": "The crystal's structure or ground state is in some doubt; see the notes after the results.", "values": {"band_gap_eV": 1.37, "gap_type": "indirect, but nearly direct", "valence_top_at": "H", "conduction_bottom_at": "M", "least_direct_gap_eV": 1.39, "least_direct_gap_at": "M", "band_gap_with_spin_orbit_eV": null}, "structure": {"cell": {"a": 4.894, "c": 8.162}, "sites": [["Eu", "1a", 0, 0, 0], ["Eu", "2d", "1/3", "2/3", 0.3614], ["Co", "2d", "1/3", "2/3", 0.7519], ["H", "6i", 0.1834, 0.8166, 0.6424], ["H", "6i", 0.4798, 0.5202, 0.8638]], "relaxed_in": "r²SCAN", "starting_structure": "a guess, made by putting other elements into another crystal's structure, and relaxing or resizing it with learned potentials"}, "ground_state": {"method": "r²SCAN", "program": "our DFT code", "energy_above_hull_meV_per_atom": 0, "band_gap_eV": 0.0, "magnetic_order": "ferromagnetic"}, "notes_on_the_results": {"notes": ["Both edges belong to the majority spin.", "The structure was relaxed as a metal's, since r²SCAN leaves it no gap.", "The remaining notes are on the crystal's structure and ground state.", "r²SCAN puts europium's filled 4f states too high, which often closes a gap, and then makes its magnetic order unreliable. In that functional the crystal's electrons nearly fill whole bands, so the real one may well be a semiconductor."]}, "run_times": {"this_property": ["Our DFT code, HSE06 single point with band energies (17 atoms, 144 k-points, bands at 2 k-points, spin-polarised): 1.9 min on 16 vCPUs (Intel Xeon)."]}}